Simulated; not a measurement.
{"title": "Diffusion of Ca through TiB₂, by Ti vacancies", "series": ["Ca in conducting borides, oxides and phosphides, on a metal's site", "Guests in TiB₂, on the Ti site"], "method": "Plane-wave PAW DFT in our DFT code, in a neutral periodic cell of the ideal crystal, of fixed size, at 0 K, with no zero-point energy or spin–orbit coupling. The learned potential PET-OMat-S 1.0 proposed starting structures, and gives none of the values. r²SCAN relaxed them with quicker settings: a 2×2×2 k-mesh, a smearing of 0.2 eV, coarser grids, larger cores for a host's late metals, and plane waves that fade out around 390 eV. r²SCAN's energies are single points at those structures, on a 6×6×5 mesh (interpolated from a coarser one) with that cutoff at 390 eV and a search for lower electronic and magnetic states, and are extrapolated from a smearing of 0.1 eV to none. PBEsol, RPBE and optB86b-vdW gave single points on the coarse mesh, with spin only where r²SCAN has moments and with those structures stretched to each one's own lattice, and take r²SCAN's correction for the mesh.", "search": "The potential found 6 forms and tried 34 paths between them. r²SCAN then made 9 relaxations, screened the saddles that could matter by single points, and made 6 climbing-image elastic bands, from bent starts. No saddle's vibrations were calculated. The search allows one vacancy, within 5.5 Å of the guest, and at most one host atom on a wrong site, so it leaves out clusters of vacancies. This is diffusion through the perfect lattice, while in a real film grain boundaries are often much faster.", "definitions": "The migration barrier is the highest saddle of the lowest path found on which the guest can travel without end, over the defect's lowest form. The pair has to travel as a whole, so the vacancy must also get round the guest, or leave it and come back. A binding energy is positive where the two attract. The activation energies are the highest saddle over the lone guest on its site, with and without the cost of making the vacancy, and hold at low temperature while few guests are paired. But where a vacancy costs less than the binding energy, most guests on these sites are paired in equilibrium, so the one with equilibrium vacancies counts from the pair, and equals the migration barrier. Clusters aren't allowed for. A guest that prefers another sort of site has to pay that difference too. A removed host atom goes to a reservoir at either of two limits. Each is where the host meets that pure element (hexagonal close-packed Ti; α-rhombohedral B) or, if that comes first, where the other element's vacancies cost nothing. Each method has its own limits, which are named as in r²SCAN. These are outer bounds, which ignore antisites, the host's other compounds and any that the guest would form. A relaxation volume is by how much the defect would swell the crystal at a fixed shape (which the bulk modulus also assumes), and directions are on the conventional cell's three axes.", "known_errors": "Against measurements, the main method's activation energies with equilibrium vacancies, taken at a pure element's chemical potential or midway between the two and not at these records' narrower limits, were 51% off on average (2.25 eV, and at worst 101% too high, for Mo in MoSi₂) for 10 cases in TiC, ZrC, NbC, NiAl, MoSi₂, TiSi₂, CoSi₂ and TiN, and 9 were too high. That misses our mark for the values. The other functionals erred alike. The cell's size and the search's limits explain a part. The rest, which wasn't tested, is probably that real samples are off stoichiometry, and diffuse by clusters of defects or along boundaries. So diffusion in a real film may be many decades faster. The barrier wasn't checked apart from the other terms. In tests, a final mesh 1.6 times as dense moved 9 barriers by 0.01 eV on average (0.4% of their size, and 0.03 eV at most), and 21 vacancies' formation energies by 0.03 eV on average (1.4% of their size, and 0.13 eV at most). Cells of twice the size moved 14 barriers by 0.09 eV on average (3.0% of their size, and 0.39 eV at most), and 12 vacancies' formation energies by 0.07 eV on average (2.3% of their size, and 0.29 eV at most). VASP in our DFT code's place moved 7 barriers by 0.01 eV on average (0.3% of their size, and 0.02 eV at most), and 4 vacancies' formation energies by 0.01 eV on average (0.3% of their size, and 0.02 eV at most). The search can miss a lower path or form. Of 53 routes that a test searched again, twice as hard and with other potentials, 4 ended with a saddle or a resting form over 0.1 eV lower, and 2 with one that much higher, by up to 23% of the barrier. Binding energies are less sure in proportion. The denser mesh moved 7 of them by 0.03 eV on average (9% of their size, and 0.06 eV at most), and the larger cells moved 10 by 0.04 eV (10%, and 0.14 eV at most).", "doubts": ["Some of these results are doubtful; see the notes after them."], "host": {"name": "TiB₂", "structure": "AlB₂ type", "space_group": "P6/mmm (191)", "r²SCAN lattice constants, Å": [3.025, 3.025, 3.222], "r²SCAN bulk modulus, GPa": 263, "supercell": "192 sites, at least 12.1 Å from their images", "formation energy, eV per atom": {"r²SCAN": -1.12, "PBEsol": -1.13, "RPBE": -1.04, "optB86b-vdW": -1.1}, "r²SCAN mean Bader charges, e": {"Ti": 1.54, "B": -0.77}, "r²SCAN chemical potentials, in eV from the pure elements'": {"Ti-rich": {"Ti": 0.0, "B": -1.68}, "B-rich": {"Ti": -3.36, "B": 0.0}}}, "values": {"migration barrier, eV": {"r²SCAN": 5.81, "PBEsol": 5.93, "RPBE": 5.56, "optB86b-vdW": 5.73}, "vacancy's formation energy, eV": {"against pure Ti": {"r²SCAN": 5.19, "PBEsol": 5.6, "RPBE": 4.92, "optB86b-vdW": 5.27}, "Ti-rich": {"r²SCAN": 5.19, "PBEsol": 5.6, "RPBE": 4.92, "optB86b-vdW": 5.27}, "B-rich": {"r²SCAN": 1.82, "PBEsol": 2.21, "RPBE": 1.81, "optB86b-vdW": 1.98}}, "activation energy with equilibrium vacancies, eV": {"Ti-rich": {"r²SCAN": 11.31, "PBEsol": 11.8, "RPBE": 10.73, "optB86b-vdW": 11.26}, "B-rich": {"r²SCAN": 7.94, "PBEsol": 8.41, "RPBE": 7.62, "optB86b-vdW": 7.97}}, "binding energy of the lowest pair, eV": {"r²SCAN": -0.3, "PBEsol": -0.27, "RPBE": -0.25, "optB86b-vdW": -0.26}, "activation energy at a fixed concentration of vacancies, eV": {"r²SCAN": 6.12, "PBEsol": 6.2, "RPBE": 5.81, "optB86b-vdW": 5.99}, "r²SCAN binding energy of a pair 5.24 Å apart, eV": -0.3, "the path's highest hop that moves the guest": {"in which": "the guest moves 2.87 Å", "its top over the lowest pair, eV": {"r²SCAN": 3.52, "PBEsol": 3.58, "RPBE": 3.36, "optB86b-vdW": 3.49}}, "directions": "That barrier is for travel within the (0 0 1) plane or any equivalent. A vacancy that goes further than 5.5 Å from the guest wasn't tried, and might open more directions at that barrier.", "migration barrier in all three dimensions (an upper bound), eV": {"r²SCAN": 9.58, "PBEsol": 9.26, "RPBE": 9.05, "optB86b-vdW": 9.29}, "agreement": "r²SCAN, PBEsol, RPBE and optB86b-vdW put the migration barrier from 5.56 to 5.93 eV, a spread of 6% of r²SCAN's value."}, "rates": {"about": "Each is log₁₀ of a rate in s⁻¹, as ν exp(−E/kT) with that functional's energy. ν is 7.9 THz, the frequency in a sine-shaped well of the limiting hop's r²SCAN height, length and mass. That leaves out the entropy and the number of equivalent hops, which can add two or more decades, and an error of 0.1 eV is 0.75 decades at 400 °C.", "one pair's passages over the highest saddle": {"100 °C": {"r²SCAN": -65.6, "PBEsol": -67.2, "RPBE": -62.2, "optB86b-vdW": -64.5}, "400 °C": {"r²SCAN": -30.6, "PBEsol": -31.5, "RPBE": -28.8, "optB86b-vdW": -30.0}, "800 °C": {"r²SCAN": -14.4, "PBEsol": -14.9, "RPBE": -13.2, "optB86b-vdW": -14.0}}}, "the lowest form, in r²SCAN": {"form": "The guest is on a site of Ti, 0.0 Å from its centre. Empty site: Ti (5.2 Å from the guest).", "guest's nearest atoms' distances, Å": {"B": [2.43, 2.43, 2.43, 2.43, 2.43, 2.43, 2.44, 2.44, 2.44, 2.44, 2.44, 2.44], "Ti": [3.03, 3.03, 3.04, 3.04, 3.04, 3.04]}, "guest's Bader charge, e": 1.14, "guest's Bader volume, Å³": 9.3, "guest's moment, μB": 0.0, "relaxation volume, Å³": 6.5, "atoms around the guest (x y z from it, Å)": "B 0.00 1.77 1.67; B 1.53 -0.88 1.67; B 0.00 1.77 -1.67; B 1.53 -0.88 -1.67; B -1.54 0.88 1.67; B 0.00 -1.77 1.67; B -1.54 0.88 -1.67; B -1.54 -0.89 1.67; B 0.00 -1.77 -1.67; B -1.54 -0.89 -1.67; B 1.54 0.89 1.67; B 1.54 0.89 -1.68; Ti 1.51 -2.63 0.00; Ti -1.52 2.63 0.00; Ti 3.04 0.01 0.00; Ti -3.04 0.00 0.00; Ti 1.53 2.63 0.00; Ti -1.52 -2.63 0.00; Ti -0.01 0.00 3.25; Ti -0.01 0.00 -3.26"}, "the highest saddle, in r²SCAN": {"on a hop in which": "an atom of Ti moves 3.03 Å", "that atom's nearest atoms' distances, Å": {"B": [2.1, 2.1, 2.1, 2.1], "Ca": [2.6], "Ti": [2.69]}, "guest's nearest atoms' distances, Å": {"B": [2.43, 2.43, 2.43, 2.43, 2.43, 2.43, 2.45, 2.45, 2.45, 2.45, 2.6, 2.6], "Ti": [2.6, 3.02, 3.02, 3.02, 3.02]}, "guest's Bader charge, e": 1.11, "guest's Bader volume, Å³": 9.4, "guest's moment, μB": 0.0, "relaxation volume, Å³": 12.0, "atoms around the guest (x y z from it, Å)": "B 0.02 -1.75 -1.68; B -1.51 0.89 -1.68; B 0.02 -1.75 1.68; B -1.51 0.89 1.68; B -1.52 -0.88 -1.68; B -1.52 -0.88 1.68; B 0.04 1.77 -1.69; B 1.56 -0.85 -1.69; B 0.04 1.77 1.69; B 1.56 -0.85 1.69; Ti 2.25 1.30 0.00; B 1.51 0.87 -1.93; B 1.51 0.87 1.92; Ti -1.48 2.63 0.00; Ti 1.54 -2.60 0.00; Ti -3.02 0.01 0.00; Ti -1.50 -2.62 0.00; Ti -0.01 -0.01 -3.29; Ti -0.01 -0.01 3.29"}, "path": {"about": "Energies here are r²SCAN's with the quicker settings, over form A, which is the lowest with the final ones. These hops can be repeated without end, and each round advances the guest by 1.51 Å along [0 1 0] on average.", "forms": {"A": {"energy, eV": 0.0, "form": "The guest is on a site of Ti, 0.0 Å from its centre. Empty site: Ti (5.2 Å from the guest)."}, "B": {"energy, eV": 0.08, "form": "The guest is on a site of Ti, 0.08 Å from its centre. Empty site: Ti (2.9 Å from the guest)."}}, "hops": [{"from": "B", "to": "B", "in which": "the guest moves 2.87 Å", "top, eV": 3.52}, {"from": "B", "to": "B", "in which": "an atom of Ti moves 3.03 Å", "top, eV": 5.8}]}, "notes_on_the_results": {"doubts": ["In r²SCAN the guest and a vacancy on the Ti sites still repel by 0.30 eV when 5.24 Å apart. If that comes from the cell's size, that site's solution, binding and activation energies are off by up to as much."]}, "run_times": ["r²SCAN relaxation of the perfect supercell, in our DFT code (192 atoms): 76 s on 16 vCPUs (AMD EPYC).", "r²SCAN single points at the full cutoff, on the fine mesh with a search for lower electronic states, and on the coarse mesh, in our DFT code, 2 runs (191 to 192 atoms): 804 to 831 s each on 16 vCPUs (AMD EPYC, Intel Xeon).", "single points in PBEsol, RPBE, optB86b-vdW, in our DFT code, 2 runs (191 to 192 atoms): 163 to 170 s each on 8 vCPUs (AMD EPYC).", "relaxations of a reference crystal or molecule in each functional, in our DFT code, 8 runs (2 to 36 atoms): 6 to 49 s each on 8 vCPUs (AMD EPYC, Intel Xeon 6975P-C).", "a search for forms and paths with the learned potential PET-OMat-S 1.0, which only proposes structures (191 atoms): 824 s on 8 vCPUs (AMD EPYC).", "a stretch of the search for the lowest path, which is many r²SCAN relaxations and elastic bands, in our DFT code (191 atoms): 153 s on one H100.", "r²SCAN single points at the full cutoff, on the fine mesh with a search for lower electronic states, and on the coarse mesh, in our DFT code, 7 runs (191 to 192 atoms): 30 to 39 s each on one H100.", "single points in PBEsol, RPBE, optB86b-vdW, in our DFT code, 2 runs (191 to 192 atoms): 11 to 38 s each on one H100.", "a search for single sites' forms with the learned potential PET-OMat-S 1.0, which only proposes structures, 2 runs (191 to 192 atoms): 99 to 612 s each on 4 vCPUs (AMD EPYC, Intel Xeon).", "r²SCAN relaxations of one site, in our DFT code, 2 runs (191 to 192 atoms): 74 to 121 s each on 8 vCPUs (AMD EPYC, AMD EPYC 9755)."]}